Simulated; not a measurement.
{"formula": "K2VCl4F2", "space_group": "C2/m", "property": "magnetic ordering temperature, exchange couplings and magnons", "method": {"name": "r²SCAN+U (U = 1 eV on V) fit to collinear orders' energies, with a classical Monte Carlo", "program": "The DFT code and UppASD 6.0.2", "known_error": "On oxides and fluorides with a U it was mostly too low, and came within a quarter of the measured ordering temperature for 7 of 9 in our first test but only 1 of 11 in a second, where it gave 0.1 to 2 times the measured one, and it was far too high for a ferromagnetic iodide."}, "notes": ["The couplings are from the energies of collinear orders, with the relaxed crystal held. 18 runs were made, in cells of up to 36 atoms. The k-meshes have 12 to 36 points.", "The Curie–Weiss temperature is much rougher than an ordering temperature, and can have the wrong sign where couplings compete.", "A coupling's neighbours are the number of such pairs that an atom of its first site has, on average.", "With the same couplings, quantum spins S would have mean-field and Curie–Weiss temperatures (S + 1)/S times as large as these classical ones.", "With a U the couplings and magnons may still be too strong. Classical spins order too low, which can hide that in the temperature.", "The remaining notes are on the crystal's structure and ground state.", "In our tests on five chlorides and bromides, the gap in r²SCAN with a U was up to 1.5 eV too narrow. We have tested no fluoride, whose gap may be several eV too narrow.", "r²SCAN+U can choose the wrong magnetic order, or give one to a crystal that really has none.", "A U can give moments to a compound with one d electron that really has none, as it does the metal SrVO₃, and VO₂, whose ions really pair."], "caution": "Some of these results are doubtful; see the notes after them.", "structure": {"cell": {"a": 10.791, "b": 6.967, "c": 5.384, "beta": 98.48}, "sites": [["K", "4i", 0.3373, 0, 0.6901], ["V", "2a", 0, 0, 0], ["Cl", "8j", 0.1, 0.2426, 0.7973], ["F", "4i", 0.128, 0, 0.2493]], "relaxed_in": "r²SCAN+U (U = 1 eV on V)", "starting_structure": "a calculated one from the Alexandria database"}, "values": {"neel_temperature_K": 1.4, "mean_field_temperature_K": 3.6, "curie_weiss_temperature_K": -1.8, "model_keeps_the_order": true, "magnon_bandwidth_meV": 2.4, "fastest_magnon_speed_km_per_s": 1.5, "mean_spins_with_what_they_induce_μB": {"V": 1.0}, "chief_couplings": [{"pair": "V–V", "distance_Å": 5.38, "neighbours": 2, "spins": "parallel", "J_meV": 0.12}, {"pair": "V–V", "distance_Å": 6.42, "neighbours": 4, "spins": "half opposed", "J_meV": -0.01}, {"pair": "V–V", "distance_Å": 6.97, "neighbours": 2, "spins": "opposed", "J_meV": -0.35}, {"pair": "V–V", "distance_Å": 7.85, "neighbours": 4, "spins": "half opposed", "J_meV": 0.0}, {"pair": "V–V", "distance_Å": 8.8, "neighbours": 4, "spins": "opposed", "J_meV": 0.0}]}, "ground_state": {"method": "r²SCAN+U", "program": "dft", "energy_above_hull_meV_per_atom": 14, "magnetic_order": "antiferromagnetic"}, "notes_on_the_results": {"notes": ["They are fitted to E = −Σ J e·e over pairs of unit vectors, so a positive J favours parallel spins. There are 6 couplings, out to 8.9 Å, which take in those of longer bonds. Of the couplings, 1 is too small to tell from none, and taken as none. The fit misses the energies by 0.00 meV per spin, where those energies span 0.95 meV per spin.", "All of one atom's couplings add up to: V +0.94 meV. In such a sum each counts as positive where it favours this order. In the model, parallel spins lie 0.70 meV per spin above this order, with the structure held.", "In the model this order is stable against every small turn, so no spiral, canting or other order lies lower.", "In one direction its order has next to no stiffness, since its layers or chains are hardly coupled or since couplings cancel, and a lone layer or chain of such spins never quite orders. So the Monte Carlo's figure is only an estimate: the temperature at which the order spreads across the finite sample that was simulated, or across one of its layers. Whether and where the real crystal orders would depend on its anisotropy and on quantum fluctuations, which are left out.", "The magnons are from linear spin-wave theory without anisotropy. The long waves' speed in the slowest direction couldn't be settled.", "The remaining notes are on the crystal's structure and ground state.", "The crystal lies 14 meV per atom above another structure of this formula, one from our own calculations in space group C2/m too but with its atoms arranged differently."]}, "run_times": {"this_property": ["r²SCAN+U single point, 14 runs (spin-polarised): from 7 s (18 atoms, 24 k-points) to 79 s (36 atoms, 16 k-points) on 16 vCPUs (Intel Xeon), summing to 5.6 min.", "r²SCAN+U single point, 4 runs (18 atoms, 30 k-points, spin-polarised): 17 to 23 s each on 4 vCPUs (Intel Xeon), summing to 81 s.", "UppASD, classical Heisenberg Monte Carlo temperature scan with the model's ground state and spin waves (2 spins and 16 couplings per cell, supercells of some thousands of spins): 32 s on 16 vCPUs (AMD EPYC).", "Together these used 1.7 vCPU-hours."]}}